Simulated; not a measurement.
{"material": "amorphous SiO₂/largely crystalline HfO₂ with an oxide layer of 75% Sn and 25% Ca", "family": "dipole layers between amorphous silica and largely crystalline hafnia", "design": {"dopant": "Ca", "codopant": "Sn", "share": 75}, "added_cations_1e14_per_cm2": {"Ca": 1.81, "Sn": 5.44}, "method": "Learned potentials made this structure. NEP89 quenched the two films, and PET-MAD relaxed them, and then, with every mass set to 25 u, melted the middle of the stack at 5000 K, held it at 3200 K for 4.5 ps, cooled it to 1400 K in 9 ps and then to 100 K, and relaxed it. r²SCAN at 500 eV (PAW, Γ point, dipole correction) then relaxed it for up to 12 steps, towards 0.12 eV/Å. Atoms tagged 0 stayed where the potentials put them, and those tagged 2 moved as one body. The undoped stacks' and crystalline oxides' values were calculated beforehand in the DFT code, with the same PAW files. A threshold shift is the vacuum step of a blank, which is the same stack with a layer of HfO₂, less this stack's.", "check_against_measurements": "This method missed its check: for six elements, differences between mean shifts were 0.32 V off, where 0.25 was allowed and predicting no change gives 0.44. That supports a large change's direction, and not its size. The other quantities are unchecked. No measured shift was compared for Ca. No measured shift was compared for Sn.", "limits": "There is no silicon channel, gate metal or fixed charge, and the layer was put at the interface by hand. The potentials have no explicit long-range electrostatics. PET-MAD's energies favour large dipoles more than r²SCAN's do, so it probably exaggerates differences between layers. The slab's free faces can set its gap. The melt's height is fixed by an assumed volume for each oxide, which the added thickness mostly repeats.", "note": "This is one small glass. Its step scatters from glass to glass by 0.6 to 1.2 V, depending on the layer, so only the mean of many is a prediction. A state's shares are as the DFT code divides it among the atoms, and another division would give other shares.", "zero_of_the_shifts": "The blank only adds HfO₂ to HfO₂, which should shift nothing, yet its vacuum step lies 0.26 ± 0.05 V from that of the stack with no layer, for an unknown cause. So the zero of these shifts is unsure by about that much, and those from the blank were mostly more negative than the measured ones. This layer's mean shift is negative from the blank and positive from the stack with no layer, so the calculation doesn't show which way it moves a threshold.", "threshold_shift_of_all_cells_V": {"mean": -0.205, "standard_error": 0.081, "cells": 120, "mean_from_the_stack_with_no_layer": 0.043}, "r2SCAN": {"vacuum_step_hafnia_less_silica_eV": -0.913, "slab_gap_eV": 2.523, "highest_filled_state_shares": {"O": 0.93, "Si": 0.0, "Hf": 0.07, "Ca": 0.0, "Sn": 0.0}, "lowest_empty_state_shares": {"O": 0.6, "Si": 0.03, "Hf": 0.03, "Ca": 0.01, "Sn": 0.33}, "threshold_shift_V": -1.472, "largest_force_left_eV_per_angstrom": 0.115, "dopants": {"Ca": {"effective_coordination_number": 4.17, "oxygen_bond_angstrom": 2.268, "share_of_its_oxygens_on_Si": 0.56, "share_of_its_oxygens_on_Hf": 0.11}, "Sn": {"effective_coordination_number": 4.77, "oxygen_bond_angstrom": 2.014, "share_of_its_oxygens_on_Si": 0.4, "share_of_its_oxygens_on_Hf": 0.56}}, "Si_O_Si_bridges": 41, "oxygens_on_one_Si": 14, "O_O_bonds": 0}, "structure_from_the_learned_potentials": {"cell_angstrom": [10.5, 10.5, 29.0], "elements": "O Si Si Si O O O Si O O O Si Si O Si O Si Si Si O Si O O Si O O O Si Si O O O O O Si O O Si O O Si O O O O Si O O Si O O O O Si O Si O O O Si Si O O Si O O O O O O O O Hf O O Hf O O O O Hf O O Hf Hf O Hf O O O Hf O Hf O O O O O Hf O Hf O O O Hf O O Hf O O Hf Hf O O Hf O O O O Hf Hf O O O O Hf O Hf O O Hf O O O Hf O O O Hf O Hf O O Hf O O O O Ca Sn Ca Sn Sn O O Sn O O O O O Sn O O Sn O", "tags": "1110001111100100011011100101100111000101100000110010101100000111001000012121221112122112221111122121211122121111212222112211112222121122222211211111111111111111111111", "positions_angstrom": [[3.124, 1.433, 10.335], [4.42, 2.381, 10.591], [6.453, 7.324, 9.117], [1.159, 3.825, 5.869], [6.919, 7.622, 5.885], [6.469, 1.469, 6.106], [10.322, 3.969, 9.789], [9.573, 2.584, 10.346], [10.406, 3.083, 14.322], [7.516, 0.284, 10.973], [4.012, 9.798, 11.3], [8.874, 3.632, 6.195], [10.361, 4.846, 8.37], [1.672, 9.894, 10.292], [3.841, 4.795, 5.673], [1.033, 4.197, 7.456], [7.846, 0.888, 6.784], [7.192, 1.282, 9.768], [3.196, 10.363, 9.979], [4.77, 3.497, 5.274], [4.991, 8.476, 11.28], [10.113, 1.102, 9.969], [3.576, 0.622, 15.191], [8.081, 8.376, 6.769], [1.217, 0.791, 8.106], [9.107, 6.007, 12.664], [1.856, 8.238, 7.287], [3.207, 3.892, 16.751], [0.516, 10.455, 9.281], [8.982, 2.022, 6.488], [10.392, 9.069, 8.739], [2.744, 4.753, 12.702], [5.425, 8.426, 9.745], [0.659, 0.773, 13.141], [2.26, 1.358, 7.003], [3.602, 4.779, 7.272], [3.718, 9.927, 8.497], [9.987, 1.789, 13.342], [2.317, 4.683, 5.081], [8.024, 2.681, 9.951], [0.712, 3.236, 15.747], [7.567, 8.204, 8.328], [1.594, 2.268, 5.855], [10.159, 4.002, 5.243], [4.715, 6.122, 5.352], [6.066, 3.047, 6.157], [4.193, 6.152, 14.422], [5.614, 1.597, 9.814], [0.318, 7.854, 7.762], [0.245, 6.421, 8.536], [2.446, 10.488, 17.705], [8.157, 9.908, 6.228], [6.019, 1.314, 16.39], [4.162, 3.597, 8.215], [9.768, 2.706, 11.949], [5.079, 1.374, 15.027], [7.372, 3.883, 5.633], [3.384, 2.216, 7.816], [7.768, 0.681, 8.369], [3.17, 9.232, 7.12], [5.41, 7.195, 6.361], [4.115, 3.789, 9.808], [7.03, 6.572, 10.416], [2.627, 1.062, 16.562], [5.585, 6.609, 7.876], [2.811, 0.039, 6.227], [1.194, 1.701, 16.119], [9.612, 7.793, 6.642], [8.996, 4.578, 7.517], [4.389, 8.449, 6.429], [5.712, 3.369, 7.729], [4.299, 5.371, 19.982], [4.25, 0.04, 23.49], [4.95, 6.998, 18.165], [5.723, 0.041, 22.106], [2.924, 10.342, 19.709], [2.958, 8.798, 23.863], [8.243, 7.04, 21.911], [7.056, 1.708, 20.278], [4.466, 4.863, 16.794], [7.283, 6.632, 12.519], [8.246, 3.54, 21.912], [5.57, 8.826, 16.516], [4.251, 3.541, 23.493], [6.835, 5.294, 22.397], [4.841, 0.266, 18.907], [3.1, 7.016, 19.714], [5.718, 7.042, 22.103], [0.152, 1.79, 23.914], [0.151, 8.792, 23.916], [6.078, 1.772, 18.501], [1.771, 5.271, 20.281], [8.623, 7.168, 19.636], [8.748, 8.612, 12.705], [9.631, 8.856, 19.838], [2.997, 0.042, 21.905], [5.398, 8.79, 23.919], [10.046, 6.79, 15.123], [9.502, 3.54, 23.494], [9.681, 6.767, 17.856], [1.584, 5.295, 22.391], [2.264, 1.776, 20.192], [4.143, 7.203, 11.721], [8.592, 9.085, 15.641], [1.588, 1.793, 22.39], [0.467, 7.044, 22.101], [9.592, 1.735, 19.634], [6.838, 1.791, 22.399], [4.845, 3.215, 19.058], [9.705, 5.061, 19.647], [5.78, 8.842, 18.709], [8.608, 10.5, 19.866], [5.722, 3.542, 22.106], [7.133, 5.432, 20.133], [1.587, 8.793, 22.389], [0.472, 0.043, 22.1], [0.149, 5.292, 23.916], [5.396, 5.292, 23.919], [7.409, 0.049, 18.128], [3.061, 3.667, 19.9], [9.5, 7.042, 23.493], [8.249, 0.035, 21.913], [1.818, 8.778, 20.272], [7.058, 8.856, 20.306], [2.057, 6.765, 18.066], [8.582, 3.42, 19.828], [2.995, 3.543, 21.909], [9.505, 0.039, 23.492], [8.209, 5.294, 23.867], [8.212, 1.793, 23.868], [8.456, 7.099, 16.256], [2.955, 5.297, 23.862], [7.3, 3.451, 18.288], [6.884, 5.74, 16.838], [6.836, 8.792, 22.396], [2.991, 7.051, 21.907], [0.47, 3.544, 22.101], [2.959, 1.794, 23.862], [4.248, 7.043, 23.491], [5.399, 1.791, 23.919], [5.835, 5.064, 18.611], [4.943, 2.912, 14.679], [8.209, 8.791, 23.869], [5.371, 6.74, 15.997], [3.612, 2.312, 16.962], [4.245, 8.677, 19.967], [6.26, 4.996, 12.719], [1.826, 8.369, 13.864], [0.398, 4.656, 12.287], [10.333, 7.62, 13.38], [2.535, 10.375, 13.166], [4.581, 4.24, 13.262], [2.786, 6.764, 13.07], [10.381, 4.071, 16.836], [6.923, 7.055, 14.663], [0.624, 5.421, 18.219], [4.634, 2.556, 12.143], [6.21, 8.644, 12.343], [6.032, 0.252, 14.196], [2.164, 4.021, 15.495], [1.054, 6.746, 12.038], [7.059, 10.098, 16.123], [7.536, 7.849, 18.093], [2.228, 4.04, 18.064], [7.539, 10.177, 12.81], [8.563, 1.122, 13.749]]}, "structure_after_r2SCAN": {"cell_angstrom": [10.5, 10.5, 29.0], "elements": "O Si Si Si O O O Si O O O Si Si O Si O Si Si Si O Si O O Si O O O Si Si O O O O O Si O O Si O O Si O O O O Si O O Si O O O O Si O Si O O O Si Si O O Si O O O O O O O O Hf O O Hf O O O O Hf O O Hf Hf O Hf O O O Hf O Hf O O O O O Hf O Hf O O O Hf O O Hf O O Hf Hf O O Hf O O O O Hf Hf O O O O Hf O Hf O O Hf O O O Hf O O O Hf O Hf O O Hf O O O O Ca Sn Ca Sn Sn O O Sn O O O O O Sn O O Sn O", "tags": "1110001111100100011011100101100111000101100000110010101100000111001000012121221112122112221111122121211122121111212222112211112222121122222211211111111111111111111111", "positions_angstrom": [[3.154, 1.403, 10.349], [4.445, 2.358, 10.593], [6.467, 7.301, 9.105], [1.159, 3.825, 5.869], [6.919, 7.622, 5.885], [6.469, 1.469, 6.106], [10.342, 3.948, 9.773], [9.62, 2.575, 10.368], [10.672, 2.922, 14.33], [7.562, 0.24, 10.939], [4.068, 9.762, 11.308], [8.874, 3.632, 6.195], [10.361, 4.846, 8.37], [1.702, 9.858, 10.275], [3.841, 4.795, 5.673], [1.033, 4.197, 7.456], [7.846, 0.888, 6.784], [7.224, 1.276, 9.775], [3.227, 10.334, 9.998], [4.77, 3.497, 5.274], [5.062, 8.444, 11.285], [10.14, 1.086, 9.985], [3.916, 0.467, 15.176], [8.081, 8.376, 6.769], [1.217, 0.791, 8.106], [9.208, 5.961, 12.54], [1.856, 8.238, 7.287], [3.566, 3.734, 16.7], [0.541, 10.443, 9.288], [8.982, 2.022, 6.488], [10.392, 9.069, 8.739], [2.875, 4.685, 12.771], [5.446, 8.397, 9.741], [0.852, 0.705, 12.99], [2.26, 1.358, 7.003], [3.602, 4.779, 7.272], [3.718, 9.927, 8.497], [10.182, 1.69, 13.302], [2.317, 4.683, 5.081], [8.059, 2.662, 10.011], [1.049, 3.053, 15.72], [7.567, 8.204, 8.328], [1.594, 2.268, 5.855], [10.159, 4.002, 5.243], [4.715, 6.122, 5.352], [6.066, 3.047, 6.157], [4.37, 6.108, 14.44], [5.647, 1.586, 9.821], [0.318, 7.854, 7.762], [0.245, 6.421, 8.536], [2.828, 10.341, 17.689], [8.157, 9.908, 6.228], [6.409, 1.177, 16.325], [4.162, 3.597, 8.215], [9.874, 2.675, 11.97], [5.405, 1.25, 15.005], [7.372, 3.883, 5.633], [3.384, 2.216, 7.816], [7.768, 0.681, 8.369], [3.17, 9.232, 7.12], [5.41, 7.195, 6.361], [4.128, 3.765, 9.811], [7.055, 6.517, 10.372], [2.982, 0.905, 16.539], [5.585, 6.609, 7.876], [2.811, 0.039, 6.227], [1.543, 1.511, 16.055], [9.612, 7.793, 6.642], [8.996, 4.578, 7.517], [4.389, 8.449, 6.429], [5.712, 3.369, 7.729], [4.724, 5.228, 19.905], [4.716, -0.103, 23.426], [5.33, 6.869, 18.103], [6.188, -0.102, 22.042], [3.375, 10.206, 19.674], [3.423, 8.655, 23.799], [8.708, 6.896, 21.847], [7.508, 1.567, 20.203], [4.816, 4.715, 16.726], [7.379, 6.555, 12.465], [8.711, 3.397, 21.848], [5.958, 8.718, 16.474], [4.716, 3.398, 23.429], [7.3, 5.15, 22.333], [5.27, 0.138, 18.854], [3.518, 6.883, 19.637], [6.183, 6.899, 22.039], [0.617, 1.647, 23.85], [0.616, 8.649, 23.852], [6.514, 1.636, 18.437], [2.21, 5.136, 20.214], [9.041, 7.025, 19.58], [8.925, 8.574, 12.606], [10.062, 8.708, 19.734], [3.462, -0.101, 21.841], [5.864, 8.646, 23.854], [10.301, 6.507, 14.963], [9.968, 3.397, 23.43], [10.056, 6.577, 17.757], [2.049, 5.152, 22.327], [2.706, 1.635, 20.143], [4.23, 7.174, 11.755], [8.959, 8.896, 15.579], [2.053, 1.65, 22.326], [0.932, 6.901, 22.036], [10.025, 1.603, 19.535], [7.303, 1.648, 22.334], [5.267, 3.069, 18.971], [10.128, 4.932, 19.613], [6.203, 8.703, 18.658], [9.058, 10.359, 19.799], [6.188, 3.399, 22.042], [7.555, 5.285, 20.06], [2.052, 8.65, 22.325], [0.937, -0.101, 22.036], [0.614, 5.149, 23.852], [5.861, 5.149, 23.855], [7.845, -0.094, 18.047], [3.496, 3.525, 19.838], [9.966, 6.898, 23.429], [8.714, -0.108, 21.849], [2.267, 8.63, 20.201], [7.51, 8.721, 20.233], [2.451, 6.615, 17.989], [9.012, 3.276, 19.759], [3.46, 3.4, 21.845], [9.971, -0.104, 23.428], [8.674, 5.15, 23.803], [8.677, 1.65, 23.804], [8.788, 6.902, 16.2], [3.42, 5.154, 23.798], [7.724, 3.318, 18.217], [7.217, 5.594, 16.725], [7.301, 8.648, 22.332], [3.456, 6.908, 21.843], [0.935, 3.4, 22.037], [3.424, 1.651, 23.798], [4.713, 6.9, 23.427], [5.864, 1.648, 23.855], [6.251, 4.921, 18.545], [5.25, 2.786, 14.648], [8.674, 8.648, 23.805], [5.668, 6.632, 15.953], [3.97, 2.156, 16.924], [4.692, 8.532, 19.924], [6.364, 4.918, 12.699], [1.919, 8.294, 13.869], [0.507, 4.585, 12.431], [10.459, 7.544, 13.308], [2.7, 10.289, 13.247], [4.71, 4.15, 13.309], [2.91, 6.69, 13.117], [10.756, 3.883, 16.836], [7.176, 6.975, 14.597], [1.028, 5.275, 18.178], [4.668, 2.514, 12.146], [6.328, 8.581, 12.301], [6.283, 0.125, 14.135], [2.507, 3.827, 15.449], [1.21, 6.643, 12.032], [7.454, 9.958, 16.062], [7.92, 7.66, 18.038], [2.605, 3.883, 18.019], [7.698, 10.099, 12.74], [8.784, 0.982, 13.735]]}, "run_times": ["melt and quench of 2 cells with the learned potential PET-MAD, 64 runs (166 atoms): 2,030 to 5,473 s each on 4 vCPUs (AMD EPYC, Intel Xeon).", "r²SCAN relaxation, 126 runs (166 atoms): 122 to 878 s each on 16 vCPUs (AMD EPYC, Intel Xeon).", "HSE06 single point, 4 runs (166 atoms): 543 to 712 s each on 16 vCPUs (AMD EPYC, Intel Xeon)."]}